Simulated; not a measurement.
{"formula": "NaCa2IO6", "space_group": "P2_1/c", "property": "point defect", "of": {"defect": "O vacancy", "site": ["O", "4e", 0.1769, 0.1749, 0.4543]}, "method": {"name": "r²SCAN supercell at one k-point, searched from several starting structures in PBEsol, corrected for its size, and set against HSE06's band edges", "program": "VASP 6.6.1, with our DFT code for the band edges and the permittivity, and pydefect 0.10.1 for the correction", "known_error": "Seven anion vacancies' levels were 0.6 eV from measured ones on average; formation energies were 0.5 eV off for Schottky and Frenkel pairs, nearly all in halides, and a like calculation of neutral oxygen vacancies was 0.8 eV off."}, "notes": ["The remaining notes are on the crystal's structure and ground state.", "The gap in r²SCAN is typically 20 to 30% too narrow, by our tests."], "caution": "Some of these results are doubtful; see the notes after them.", "values": {"host_band_gap_eV": 4.89, "stable_charges": [2, 1, 0], "further_charges_may_be_stable": true, "transition_levels": [{"charges": "+2/+1", "above_valence_band_eV": 1.82, "below_conduction_band_eV": 3.07}, {"charges": "+1/0", "above_valence_band_eV": 2.14, "below_conduction_band_eV": 2.75}], "formation_energy_with_fermi_level_at_valence_band_top_eV": {"+2": -2.0, "+1": -0.18, "0": 1.96}, "formation_energy_with_fermi_level_in_mid_gap_eV": 1.96, "growth_for_these_energies": {"chemical_potentials_from_elements_at_0_K_eV": {"O": -0.93}, "in_equilibrium_with": ["I₂ gas at 1000 K and 1 bar", "solid Na₅IO₆ from the Materials Project", "solid CaO from the Materials Project"]}, "unpaired_electrons": {"+2": 0, "+1": 1, "0": 0}, "capture_of_a_carrier": {"charge_before": 1, "captures": "electron", "zero_phonon_line_eV": 2.75, "relaxation_energy_eV": 1.49, "mean_phonon_energy_meV": null, "huang_rhys_factor": null, "classical_barrier_to_nonradiative_capture_eV": null, "emission_peak_if_radiative_eV": 1.26, "emission_width_at_300_K_eV": 0.77}}, "structure": {"cell": {"a": 5.517, "b": 5.797, "c": 9.566, "beta": 124.07}, "sites": [["Na", "2a", 0, 0, 0], ["Ca", "4e", 0.2246, 0.0593, 0.7436], ["I", "2d", 0.5, 0, 0.5], ["O", "4e", 0.1769, 0.1749, 0.4543], ["O", "4e", 0.2636, 0.7333, 0.4276], ["O", "4e", 0.3933, 0.0565, 0.2789]], "relaxed_in": "r²SCAN", "starting_structure": "a calculated one from the Materials Project"}, "ground_state": {"method": "r²SCAN", "program": "our DFT code", "energy_above_hull_meV_per_atom": 0, "magnetic_order": "none"}, "notes_on_the_results": {"notes": ["Charges from +2 to 0 were calculated, in a supercell of 80 atoms whose images lie 11.0 Å apart. There, at one mean-value k-point, away from Γ, VASP relaxed ten defect structures with PBEsol, and then, with r²SCAN, the best at each charge that the defect held. A relaxation stops, often at its first step in the second functional, once it is predicted to gain under 4 meV more in the first or 8 meV in the second, and that gain is counted. One that runs out of steps may have up to 50 meV left. The size correction (after Kumagai and Oba) uses a static permittivity of 8.8 to 12.4 by axis. Of three sites it is on the one that is lowest at a charge of +2, by 0.18 and 0.28 eV in PBEsol. Its other charges were started only there, and on another site its levels may differ.", "Aligned by the mean electrostatic potential, HSE06's valence-band top lies 0.84 eV below r²SCAN's, and its conduction-band bottom 0.38 eV above r²SCAN's, whose gap is 3.66 eV with the supercell's settings. These values leave out spin–orbit coupling, which hardly changes the ground state's gap. Unless it is said below, a deep level stays put while those edges move, so its depth changes by that edge's shift.", "At a charge of +2, one O atom nearby moves 1.5 Å, to lie between two empty sites, and then has 1 I at 1.84 Å and 2 Ca at 2.46 to 2.56 Å. At a charge of +1, with one unpaired electron and 95% of the atoms' spin on one I and four O, one O atom nearby moves 2.7 Å, into the empty site (so that the vacancy is then on that atom's site), and then has 1 I at 1.91 Å, 1 Na at 2.27 Å and 2 Ca at 2.42 to 2.59 Å. At a charge of 0, its nearest I (at first 1.88 Å away) moves about 0.2 Å inwards, and its nearest Na (at first 2.27 Å away) moves about 0.05 Å outwards.", "By these energies the crystal can't form from I₂ and O₂ at 1000 K and 1 bar (−1.06 eV for I and −1.10 eV for O), so the growth that needs the least of those gases is taken, whether or not it is the best.", "At a charge of +1 the defect can capture an electron from the conduction-band bottom, which frees 2.75 eV. The atoms then rearrange, by 12.4 amu^½ Å in mass-weighted distance, and give 1.49 eV to phonons, so the emission peaks at 1.26 eV. Of that relaxation, 0.43 eV is the correction for the cell's size, mostly for the ions' polarisation beyond it. The motion and its forces are only those within the cell. An atom moves by 1.5 Å or more, so that distance is too long if a like site lies nearer. By the forces that set off that motion, the phonons' mean energy is 56 meV, and so the Huang–Rhys factor is 26. That makes the band 0.68 eV wide at half its height in the cold, and 0.77 eV at 300 K. The two states' parabolas cross 0.26 eV up, which is the classical barrier to capture without light. Any error in HSE06's gap passes into these energies. One pair of parabolas doesn't describe so long a move, so the phonons' energy, the Huang–Rhys factor and the barrier can't be trusted. The electron is taken from its band's edge, though by this method it first traps itself in this crystal, by 0.91 eV, which would lower the zero-phonon line by as much. In our tests in GaN, this method's emission peaks were 0.15 to 0.9 eV too low.", "No run was made at a negative charge, since the search stops where PBEsol shows no level of the defect's own for more electrons, so such a state isn't ruled out.", "With the Fermi level less than 1.00 eV above the valence-band top its energy is below zero, so it would form until it had pushed the Fermi level back.", "At a charge of +1 the vacancy has moved from the site that is named to a neighbouring one, which may be of another kind. Only the nearest neighbours are listed, so longer bonds may be left out. HSE06 often makes so wide a gap too narrow, by a few tenths of an eV or, in the widest, by over 2 eV, so levels may lie further from one edge or both than is given, and one just inside the true gap may be missed. The edges' error also passes into the formation energies of charged states, and of those with a shallow or localised carrier."]}, "run_times": {"this_property": ["Our DFT code, r²SCAN single point (20 atoms, 36 k-points): 14 s on 4 vCPUs (Intel Xeon).", "Our DFT code, HSE06 single point with band energies (20 atoms, 24 k-points, bands at 3 k-points): 67 s on 16 vCPUs (Intel Xeon).", "Our DFT code, r²SCAN single point with band energies (20 atoms, 72 k-points, bands at 4 k-points): 19 s on 4 vCPUs (Intel Xeon).", "Our DFT code, r²SCAN DFPT Γ-point phonons, permittivity and Born charges with their ground state (20 atoms, 36 k-points, further k-points of its own for the field's response): 41 s on 16 vCPUs (AMD EPYC).", "pydefect, finite-size charge corrections, 9 runs: 2 to 3 s each on 4 vCPUs, summing to 19 s.", "Its runs, timed or not, include those on the perfect crystal, and any on an element, but not those behind its hull of competing phases."]}}